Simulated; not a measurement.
{"formula": "LaCuW2O8", "space_group": "P-1", "property": "Seebeck coefficient against doping and temperature", "of": {"carriers": "holes"}, "method": {"name": "Boltzmann equation at a constant relaxation time, on r²SCAN's bands with spin–orbit coupling", "program": "The DFT code and BoltzTraP2 26.3.1", "known_error": "In our only tests with gaps over 1 eV in r²SCAN, on three oxides and TiCoSb, whose gaps reach 2.2 eV, it fell short of all 14 measured coefficients, typically by a third."}, "notes": ["BoltzTraP2 interpolated the bands from 265 k-points that symmetry leaves distinct, and misses further points near the edges by about 1 meV.", "Each mass is that of one parabolic band with as many holes and the same conductivity or Seebeck coefficient.", "The values without an axis are for grains of all orientations side by side. In so low a symmetry the axes are the conductivity's principal ones, which are found anew at each doping and temperature.", "While one sign of carrier conducts, the coefficient depends on how the relaxation time changes with energy, and not on its length. The second set of values has scattering in proportion to the density of states, which in doped crystals missed measurements by more, nearly always falling short, and sometimes had the wrong sign.", "The highest power factor is sought among the dopings of 10¹⁷ to 10²¹ per cm³ that give the coefficient the carriers' own sign, and leave the Fermi level within 0.5 eV of the gap.", "Doping only moves the Fermi level in the static crystal's bands, which is crude at 10²¹ per cm³. Phonon drag and polarons are left out, and whether the crystal can be so doped or so heated isn't calculated.", "The remaining notes are on the crystal's structure and ground state.", "A crystal with this formula and space group has been made, but this one began from another, predicted structure, and needn't have the same arrangement of atoms.", "r²SCAN binds monovalent Cu in oxides too weakly against divalent Cu and the metal, by about 0.1 eV for each Cu atom in our test against measurement. So it makes Cu₂O unstable against CuO and Cu, though the real one is stable.", "r²SCAN puts Cu's and Ag's filled d levels too high, so such a compound's gap is typically 0.8 to 1.5 eV too narrow, and can close."], "caution": "Some of these results are doubtful; see the notes after them.", "values": {"net_doping_per_cm3": [1e+18, 1e+19, 1e+20, 1e+21], "seebeck_coefficient_microvolt_per_K": {"300 K": [687, 489, 294, 116], "600 K": [756, 558, 360, 163], "900 K": [758, 582, 384, 183]}, "seebeck_coefficient_with_scattering_by_density_of_states_microvolt_per_K": {"300 K": [618, 420, 228, 69], "600 K": [708, 510, 312, 122], "900 K": [700, 548, 350, 152]}, "seebeck_coefficient_by_axis_microvolt_per_K": {"best conducting": {"300 K": [689, 491, 296, 120], "600 K": [759, 560, 362, 166], "900 K": [765, 585, 387, 186]}, "second": {"300 K": [692, 494, 298, 113], "600 K": [754, 555, 357, 158], "900 K": [764, 578, 380, 178]}, "third": {"300 K": [655, 457, 263, 105], "600 K": [750, 551, 354, 166], "900 K": [676, 583, 386, 187]}}, "conductivity_over_relaxation_time_1e18_per_ohm_m_s": {"300 K": [0.0057, 0.057, 0.56, 4.6], "600 K": [0.0038, 0.038, 0.37, 3.2], "900 K": [0.0027, 0.026, 0.26, 2.3]}, "conductivity_over_relaxation_time_by_axis_1e18_per_ohm_m_s": {"best conducting": {"300 K": [0.0091, 0.091, 0.89, 7.6], "600 K": [0.0061, 0.061, 0.6, 5.3], "900 K": [0.0044, 0.043, 0.43, 3.8]}, "second": {"300 K": [0.0066, 0.066, 0.64, 5.4], "600 K": [0.0043, 0.043, 0.43, 3.7], "900 K": [0.003, 0.03, 0.29, 2.6]}, "third": {"300 K": [0.0015, 0.015, 0.14, 0.91], "600 K": [0.00084, 0.0084, 0.082, 0.68], "900 K": [0.00062, 0.0058, 0.057, 0.51]}}, "undoped_seebeck_coefficient_microvolt_per_K": {"900 K": -568}, "undoped_seebeck_coefficient_with_scattering_by_density_of_states_microvolt_per_K": {"900 K": -735}, "undoped_seebeck_coefficient_by_axis_microvolt_per_K": {"best conducting": {"900 K": -554}, "second": {"900 K": -735}, "third": {"900 K": -384}}, "undoped_conductivity_over_relaxation_time_1e18_per_ohm_m_s": {"900 K": 0.00069}, "undoped_conductivity_over_relaxation_time_by_axis_1e18_per_ohm_m_s": {"best conducting": {"900 K": 0.001}, "second": {"900 K": 0.0006}, "third": {"900 K": 0.00047}}, "undoped_carriers_of_each_sign_per_cm3": {"900 K": 5.6e+16}, "fermi_level_below_the_valence_band_top_eV": {"300 K": [-0.14, -0.08, -0.02, 0.06], "600 K": [-0.35, -0.23, -0.11, 0.02], "900 K": [-0.58, -0.4, -0.22, -0.03]}, "conductivity_mass_in_electron_masses": {"300 K": [4.9, 4.9, 5.0, 6.1], "600 K": [7.5, 7.5, 7.6, 8.8], "900 K": [11, 11, 11, 12]}, "seebeck_mass_in_electron_masses": {"300 K": [4.5, 4.5, 4.5, 4.3], "600 K": [3.8, 3.8, 3.8, 3.4], "900 K": [3.1, 3.1, 3.1, 2.8]}, "highest_power_factor_over_relaxation_time_1e10_W_per_m_K2_s": {"300 K": 7.1, "600 K": 8.8, "900 K": 7.8}, "doping_at_that_power_factor_per_cm3": {"300 K": 5e+20, "600 K": 7e+20, "900 K": 8e+20}, "seebeck_coefficient_at_that_power_factor_microvolt_per_K": {"300 K": 166, "600 K": 189, "900 K": 200}, "gap_of_these_bands_eV": 1.55}, "structure": {"cell": {"a": 4.969, "b": 6.058, "c": 6.368, "alpha": 109.22, "beta": 92.69, "gamma": 110}, "sites": [["La", "1a", 0, 0, 0], ["Cu", "1f", 0.5, 0, 0.5], ["W", "2i", 0.2441, 0.477, 0.6627], ["O", "2i", 0.022, 0.6854, 0.6568], ["O", "2i", 0.0174, 0.2599, 0.7705], ["O", "2i", 0.4694, 0.299, 0.5217], ["O", "2i", 0.4863, 0.7207, 0.9109]], "relaxed_in": "r²SCAN", "starting_structure": "a calculated one from the Alexandria database"}, "ground_state": {"method": "r²SCAN", "program": "dft", "energy_above_hull_meV_per_atom": 26, "magnetic_order": "none"}, "notes_on_the_results": {"notes": ["The undoped crystal's own electrons and holes change the coefficient by 10 μV/K or more up to 10¹⁸ per cm³ at 900 K, and the second set's often at heavier doping and lower temperature too. Those values hang on the gap, and on giving electrons and holes the same relaxation time. r²SCAN usually makes a gap too narrow. HSE06 gives these bands a gap of 2.63 eV.", "The bands have a gap of 1.55 eV, against a gap of 1.58 eV without spin–orbit coupling. r²SCAN puts empty f bands too low and filled ones too high, so these results would be unreliable if the narrow f bands of La lay near a band edge, which this calculation doesn't tell.", "Within 0.3 eV of their top, the valence bands have maxima at the zone-boundary point k = (0.5, −0.5, 0) (one valley). Here k is in the reciprocal axes of the conventional cell. Valleys with a barrier of under 15 meV between them count as one.", "The undoped values hang on the gap, and the coefficient above all on the assumption that electrons and holes have the same relaxation time. At 900 K they hold only for a perfect crystal, since a real one's defects can outnumber so few carriers. At 300 and 600 K the gap is too wide for the sums to give them.", "The remaining notes are on the crystal's structure and ground state.", "Another structure of this formula, a measured one (COD 2002489) in space group P-1 too but with its atoms arranged differently, lies 13 meV per atom below the crystal."]}, "run_times": {"this_property": ["r²SCAN+SOC single point with band energies, 2 runs (12 atoms, 64 k-points): 25 s (bands at 122 k-points) and 40 s (bands at 183 k-points) on 16 vCPUs (Intel Xeon).", "BoltzTraP2, band interpolation and Boltzmann transport (12 atoms, 10 bands, 265 irreducible k-points): 5 s on 4 vCPUs (Intel Xeon).", "BoltzTraP2, band interpolation and search for valleys (12 atoms, 10 bands, 265 irreducible k-points): 2 s on 4 vCPUs (Intel Xeon).", "Together these used 18 vCPU-minutes."]}}